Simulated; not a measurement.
{"film": "IrSi", "face": "IrSi(011)", "precursor": "Ir(Me-amd)(CO)2", "co_reactants": ["Si2Cl6", "H2"], "abbreviations": {"HMe-amd": "N,N'-dimethylacetamidine, C4H10N2", "Me-amd": "N,N'-dimethylacetamidinate, C4H9N2"}, "about": "A calculated cycle of thermal atomic layer deposition (ALD), in growth on one face of the film itself, so it says nothing of nucleation on another material. Its values are calculated, and use a measurement only where they say so. The precursor and the process may never have been tried, and volatility wasn't calculated. * marks an adsorbed species, (g) a gas and (s) a solid. Formulas show which atoms are joined, and no multiple bonds.", "caveat": "In rev-vdW-DF2's tests of this slab with Cl, CO and an adatom, a finer k-mesh than the energies' moved an energy of adsorption by up to 0.03 eV (1.6%), and more held layers by 0.07 eV (4.1%), where the percentages are of those energies' mean size.", "series": ["Thermal ALD on IrSi(011) with Si2Cl6 and then H2, in which the metal's precursor changes", "Thermal ALD on IrSi(011) from Ir(Me-amd)(CO)2, in which the co-reactant changes", "Thermal ALD from Ir(Me-amd)(CO)2 and Si2Cl6 and then H2, in which the film or its face changes"], "conditions": "Ir(Me-amd)(CO)2 at 10 Pa for 2 s, then Si2Cl6 at 100 Pa for 10 s, then H2 at 100 Pa for 10 s, each followed by 5 s in vacuum.", "method": {"slab": "The slab was cut from the crystal at rev-vdW-DF2's lattice (a = 5.556, b = 3.295, c = 6.265 Å), and is 7.4 Å thick, with its lowest 50% of atoms held and Si outermost. In rev-vdW-DF2 it had the lowest surface energy, by only 1 to 3%, of 38 endings of 9 low-index faces that aren't polar, each in its smallest cell, at chemical potentials midway between those of the film's equilibria with its two neighbouring solids.", "dft": "Plane-wave PAW DFT in our DFT code. Each adsorbed fragment and each step was calculated alone on a slab about 11 to 14 Å wide. Learned potentials proposed poses and paths, and rev-vdW-DF2 gave the structures and the adsorbates' harmonic vibrations. r²SCAN+rVV10, optB88-vdW and RPBE are single points on those. optB88-vdW is close kin to rev-vdW-DF2, so their agreement shows little. RPBE has no dispersion, and can leave a molecule unbound on those structures, which acts as a false barrier to its landing, so its kinetics means little for bulky precursors.", "network": "The steps were listed by rule: the loss of each ligand, the scissions of small fragments, chosen transfers of H and of ligands, and the ways to volatile products. A step outside that list may be faster. A metal complex or silane that any of our cycles doses is taken only in the pose in which it lands, even where a step makes it on the face. Some have a form that is lower by 0.2 to about 2 eV, so such a step can be far too slow. A larger ligand breaks down only by the one or two routes that a rough search with the learned potential PET-MAD found easiest, and takes H in one order. That choice matters: for one Ru precursor, adding other cycles' carbon fragments cut the growth 7 to 600 times, and the precursor's own deposition thousands of times.", "rates": "Harmonic transition-state theory, on the adsorbates' own modes less a saddle's lowest, with those under 50 cm⁻¹ raised to that, and ideal gases with their full entropy. There's no tunnelling, and equivalent paths count once. Diffusion and a molecule's landing in its adsorbed state are assumed to have no barrier. An atom joins or leaves a solid, with no barrier, as a bare adatom. On a flat face a lone one usually lies well above the solid, so the last ligand may leave more easily at a real step or island. A metal atom can also do so with one of the face's O, as at a kink, and in a further run with one halogen. Either can give etching, which may or may not be real. Where DFT's layers of a compound film's own elements, or of Al or Zn, gather into islands, atoms also pass straight between those and the solids, which can speed etching as well as growth, though a step's values are a lone adatom's. Other atoms first have to leave theirs.", "simulation": "Our own mean-field rate equations, with 15 sites a nm² and nothing fitted to measurements, ran from the clean face for up to 100 cycles. Residues can go on building up for thousands, so even a growth that isn't marked as still changing may later fall, or stop. By-products never return, one with a metal, Si or B but no C or H leaves no faster than its vapour pressure in that functional allows (where it isn't also a reactant, and the calculated solids and 100 Pa of O2 can make it up; RPBE's is often many powers of ten above the others', and can give false etching), and the face keeps its structure. In a cycle, residues stay on top and block the face, and a solid that their chemical potentials favour is only noted. The precursor was also run by itself, on the steps that all its cycles on this face share, and once more with its metal's carbides, nitrides, oxides and phosphides free to grow and one atomic layer of the film within reach. Any carbon of its own can also become graphite, with no barrier, in a third such run, and in no other. In those three its own O, and its N except on a nitride, are crowded as its other fragments are. No other solid has a surface of its own, so the model can miss the growth of an oxide that ends a real window. The cycles ended sooner only where they repeated exactly, or were very slow to integrate. Any others are marked as still changing if their deposit varied by over 5% plus 0.005 atoms a nm² in the last 30, unless they swing. A swing's mean can depend on the time steps. The metal and each calculated compound of the film's two elements can grow, with no barrier to nucleation or to mixing, though a bare metal atom reaches a compound only through its pure solid, and one atomic layer of the earlier film can react in each cycle, or in the whole of a reactant's run by itself. Many windows rest on that depth. Si or B that nothing takes up stays adsorbed, so its dose limits itself by assumption. Bare foreign adatoms that are under 1e-20 a site name no solid, unless the face also holds islands of them, or bare carbon chains. A gas whose solids weren't calculated is assumed to have another halide's vapour pressure: IrCl3 takes IrI3's. In rev-vdW-DF2 at 300 °C, 37 pairs of one metal's like chlorides, bromides and iodides, of which at least one was under 100 Pa, differed by a mean 0.8 powers of ten (6% of the free energy of vaporisation), and Mo's and Rh's fluorides by up to 4.", "crowding": "A fragment's binding weakens as in DFT's layers of it, or of one with the same two or more atoms other than H, and steeply beyond the densest, which a small cell can make too sharp for a large ligand. Any other, and NH3, is raised by the layer's spreading pressure times its van der Waals footprint, and if it's volatile by at most its binding. Any attraction in DFT's layers is left out, unless single atoms gather into islands. A gas with a calculated vapour pressure counts as volatile above 1e-4 Pa, a sharp switch that can itself start or stop the growth. Only this cycle's own layers lend their curves, so another cycle on this face may crowd the same fragment differently. A molecule that may lie on top of the layer takes almost no room, so one that evaporates slowly can pile up past a layer. A metal complex's saddle is raised as its reactants are, and any other by the mean of its two sides. There are no hydrogen bonds between unlike species, so NH3 and H2O are hindered too much. In 5678 of our rev-vdW-DF2 calculations of a fragment or a saddle in a layer of another, made after this rule was chosen, the mean rise was 0.52 eV, and 0.80 eV by this rule, whose mean error was 0.50 eV (77% of the rises' mean size). 40% of those layers were of O, CO, Cl or F, and 75% on pure metals. A full layer can jam, since a step's products need their whole size in it, which can give a false lack of growth. Growth can be very sensitive to those sizes: making one residue 7% smaller cut one cycle's a hundredfold, and giving fragments that differ only in H their own sizes, in place of one, moved some onsets by over 200 K, in several functionals alike. The model also assumes that H crowds only H, that bare metal atoms crowd only each other, that a co-reactant's own O, N, halogen, Si, B, Al or Zn species crowd only each other (but for O beside a halide or oxide precursor), and that all the rest crowd each other. In DFT's layers those groups do crowd each other. The assumption stands in for a real layer's defects and for reactions on top of it, so the groups' amounts can add up to more than a real face holds. One further run has a single group. Where a layer was calculated in two cells, and its lone fragment binds more strongly in the wider one than in the narrower, that gain is left out, as is any smaller repulsion."}, "checks_against_measurements": ["This model missed our pass mark against published processes (70% of each outcome right, and temperatures within 50 K, better than guessing their median and 75% in order). So did an earlier version, whose cases guided its changes. It ran at its own doses, on flat faces, and is fitted to no case, but wasn't built blind to any. Growth counted, self-limited or not, at any temperature that the paper tried, unless one foreign solid stayed favoured. The figures are rev-vdW-DF2's. Its new cases are too few for a pass. Of 6 processes that grew the metal, it grew it in 3, but all of those are just old cases with one more dose. In 6 that grew an oxide or a nitride, it grew no metal, but nothing else either. For 7 precursors, its temperatures of decomposition were a mean 219 K from the published ones (42% of the absolute temperature; +162 K with its sign), or 120 K (23%; +40 K) if their carbon can become graphite, against 85 K for guessing their median. Many of the published ones are only upper bounds, and one is disputed. On the old cases, which are no test of the changes, it grew the metal in 19 of the 24 that did (RPBE in 4, and rev-vdW-DF2 in 2 if every adsorbate crowds every other), and wrongly in 3 of the 11 that didn't. It was off by 78 K (16%; +58 K) in 18 lowest reported temperatures of growth, against 47 K for guessing, and by 267 K (50%; +255 K) in 8 of decomposition, or 126 K (24%; +37 K) with graphite, against 86 K. Temperatures outside 50 to 650 °C count as those ends, and without graphite 9 of the 15 precursors didn't decompose below 650 °C. Most of the processes that grew the metal burn the ligands of Ru, Rh or Ir, and none confirms the model's growth from a chloride, or of a silicide or an aluminide.", "Against the tabulated enthalpies of 26 whole reactions of 12 precursors (halides, carbonyls and RuO₄), for each molecule of precursor, the mean absolute error was 1.57 eV (47% of the mean size) in rev-vdW-DF2, 1.59 (47%) in r²SCAN+rVV10, 1.94 (57%) in optB88-vdW and 1.76 (52%) in RPBE. Every one was too far uphill in every method, so the methods' spread doesn't show this error. VASP repeated three of them in all but RPBE, and was a further 0.05 to 0.36 eV uphill (2% to 13% of the error). In rev-vdW-DF2, 93 differences between them of over 0.3 eV (5.1 on average) were 15% off, and 95% had the right sign. So rev-vdW-DF2 missed our pass mark (0.5 eV and 15%). For 3 that burn two precursors' ligands, the mean absolute error was 5.53 eV (8.9% of the mean size) in rev-vdW-DF2, 4.46 (7.1%) in r²SCAN+rVV10, 5.67 (9.1%) in optB88-vdW and 4.88 (7.8%) in RPBE. So rev-vdW-DF2 missed our pass mark (the same).", "Against 15 barriers of small molecules on Ru, Rh, Ir and NiAl, derived from measurements (three are those of functionals that match molecular beams, one of them RPBE), the mean absolute error was 0.41 eV (46% of the mean size) in rev-vdW-DF2, 0.50 (55%) in r²SCAN+rVV10, 0.35 (39%) in optB88-vdW and 0.16 (18%) in RPBE. On average rev-vdW-DF2 put the 7 from the gas 0.56 eV (77%) too low, the 5 splittings on the surface 0.29 eV (31%) too low and the 3 recombinations 0.28 eV (22%) too high. In rev-vdW-DF2, 29 differences between them of over 0.2 eV (0.87 on average) were 58% off, and 86% had the right sign. So rev-vdW-DF2 missed our pass mark (0.2 eV and 25%, with differences under 50% off and 85% right in sign). RPBE met it. Trends between faces are barely tested. No measured case had a halogen, a precursor or a large ligand, or was on Mo or a silicide.", "Against 9 binding energies of H, O and small molecules on Ru, Rh and Ir, derived from measurements, the mean absolute error was 0.33 eV (29% of the mean size) in rev-vdW-DF2, 0.49 (43%) in r²SCAN+rVV10, 0.33 (29%) in optB88-vdW and 0.29 (25%) in RPBE. In rev-vdW-DF2, all of them were too strong. RPBE's error is mostly that of NH₃ and two alkanes, which it binds too weakly or not at all. In rev-vdW-DF2, 7 differences between them of over 0.2 eV (0.61 on average) were 25% off, and 100% had the right sign. So rev-vdW-DF2 missed our pass mark (0.2 eV and 25%, with differences under 50% off and 85% right in sign). Trends between faces are barely tested. No measured case had a halogen, a precursor or a large ligand, or was on Mo or a compound."], "this_network": {"fragments": 97, "steps": {"with a saddle": 144, "with no saddle on their lowest proposed path": 8, "with an estimated top": 5, "dropped, since a fragment of theirs falls apart by itself": 1}, "layers": 23}, "how_steps_are_given": "Each functional's list is the reaction energy and the barrier (electronic, in eV), and log10 of the rate constant per second at 200, 300 and 400 °C. All are for the bare face, and count from reactants that lie apart, so crowding changes them. A rate is the constant times each reactant's coverage, and a landing's is for one site at its dose's pressure. The bonds and the prefactor are rev-vdW-DF2's, and the prefactor goes with the electronic barrier at 300 °C. The lists of fastest steps rank only scissions, chosen transfers and desorption, and not additions or most other reverse steps, which may be faster.", "cycle": {"simulation": "rev-vdW-DF2's at 200 °C", "outcome": "unlimited growth, off the film's composition, with solid C favoured", "its last cycle's balance for each Ir atom, to two figures, without traces but with side reactions, which an endless supply of gas can make huge": "Ir(Me-amd)(CO)2(g) → 0.061 Ir3Si(s) + 0.82 Ir(s) + 0.066 HMe-amd(g) + 0.56 CH3CHNCH3(g) + 0.075 CH3NCCH2(g) + 0.29 CH2CNH(g) + 0.046 CH3NH2(g) + 0.11 CH2NH(g) + 0.77 HCN(g) + 2 CO(g) + 0.31 H2(g) + 0.13 CH3(g) + 0.11 CH4(g) + 0.19 HCl(g)", "route": "One closed route along that cycle's net flows, for one unit of Ir. Others run beside it, so its net reaction needn't be the balance. On balance this route takes up no Si2Cl6 and H2.", "net": {"reaction": "Ir(Me-amd)(CO)2(g) → Ir(s) + CH3CHNCH3(g) + HCN(g) + 2 CO(g) + 1/2 H2(g)", "electronic energy, and free energy at 200, 300 and 400 °C with each gas at 1 bar, in eV": {"rev-vdW-DF2": [3.08, 0.36, -0.13, -0.62], "r²SCAN+rVV10": [3.29, 0.57, 0.08, -0.41], "optB88-vdW": [3.03, 0.31, -0.18, -0.67], "RPBE": [2.75, 0.03, -0.46, -0.95]}, "agreement": "The functionals disagree on the sign at 300 °C, where they differ by up to 0.54 eV, or 254% of its mean size.", "by_other_methods": {"about": "Enthalpy at 298 K, partly from measurement. The gases and the solid's free atoms are in each method, in Gaussians, with rev-vdW-DF2's vibrations. The atoms condense by their elements' measured enthalpies of sublimation (CRC Handbook, 2000), and a compound forms from its elements in rev-vdW-DF2. It has no spin–orbit coupling, whose lowering of a heavy atom would put deposition further downhill. No rate or simulation uses it. Against the tabulated enthalpies of 12 reductions of gaseous halides and oxides by H₂, the mean absolute error was 0.46 eV (20% of the mean size) in ωB97M-V, 0.55 (23%) in ωB97M(2) and 0.35 (15%) in CCSD(T). So ωB97M-V missed our pass mark (0.5 eV and 15%). On the 26 reactions by which the slabs' methods were checked, the mean absolute error was 0.72 eV (21% of the mean size) in ωB97M-V, 0.85 (25%) in ωB97M(2) and 0.32 (9.4%) in CCSD(T). On the 3 that burn ligands, the mean absolute error was 1.68 eV (2.7% of the mean size) in ωB97M-V, 1.68 (2.7%) in ωB97M(2) and 0.32 (2.1%) in CCSD(T) (on the 1 that gave a value). No scored case had Rh or Ir.", "enthalpy_at_25_°C_eV": {"CCSD(T)": 2.18, "ωB97M-V": 1.97, "ωB97M(2)": 2.7}}}, "doses": [{"dose": "Ir(Me-amd)(CO)2", "sum": "Ir(Me-amd)(CO)2(g) → Ir(s) + CH3CHNCH3(g) + HCN(g) + 2 CO(g) + 1/2 H2(g)", "steps": [{"step": "Ir(Me-amd)(CO)2(g) → Ir(Me-amd)(CO)2*", "rev-vdW-DF2": [-3.57, 0.0, 3.6, 3.6, 3.6], "r²SCAN+rVV10": [-4.15, 0.0, 3.6, 3.6, 3.6], "optB88-vdW": [-3.42, 0.0, 3.6, 3.6, 3.6], "RPBE": [-1.42, 0.0, 3.6, 3.6, 3.6]}, {"step": "Ir(Me-amd)(CO)2* → Ir(CO)2* + Me-amd*", "rev-vdW-DF2": [-0.89, 0.22, 10.3, 10.7, 11.0], "r²SCAN+rVV10": [-0.98, 0.24, 10.0, 10.5, 10.8], "optB88-vdW": [-0.94, 0.22, 10.3, 10.7, 11.0], "RPBE": [-1.31, 0.25, 10.0, 10.5, 10.8], "bonds_at_the_saddle": "Ir–N 2.69 Å", "log10_prefactor": 12.6}, {"step": "Ir(CO)2* → Ir(CO)* + CO*", "rev-vdW-DF2": [0.51, 1.22, -0.7, 1.5, 3.1], "r²SCAN+rVV10": [0.63, 1.43, -2.9, -0.3, 1.6], "optB88-vdW": [0.49, 1.14, 0.1, 2.2, 3.7], "RPBE": [0.55, 1.2, -0.5, 1.7, 3.2], "bonds_at_the_saddle": "Ir–C 3.02 Å", "log10_prefactor": 12.3}, {"step": "Ir(CO)* + Me-amd* → Ir(Me-amd)(CO)*", "rev-vdW-DF2": [0.07, 0.61, 6.1, 7.2, 8.0], "r²SCAN+rVV10": [0.09, 0.71, 5.0, 6.3, 7.2], "optB88-vdW": [0.09, 0.57, 6.5, 7.6, 8.3], "RPBE": [0.3, 0.94, 2.5, 4.3, 5.5], "bonds_at_the_saddle": "Ir–N 3.03 Å", "log10_prefactor": 12.5}, {"step": "Ir(Me-amd)(CO)* → Ir(Me-amd)* + CO*", "rev-vdW-DF2": [0.57, 1.25, -0.4, 1.9, 3.5], "r²SCAN+rVV10": [0.63, 1.47, -2.7, 0.0, 1.9], "optB88-vdW": [0.58, 1.2, 0.1, 2.4, 3.9], "RPBE": [0.6, 1.25, -0.4, 2.0, 3.6], "bonds_at_the_saddle": "Ir–C 2.56 Å", "log10_prefactor": 12.9}, {"step": "Ir(Me-amd)* → Ir* + Me-amd*", "rev-vdW-DF2": [0.34, 0.87, 3.3, 4.9, 6.1], "r²SCAN+rVV10": [0.4, 1.0, 1.9, 3.8, 5.1], "optB88-vdW": [0.27, 0.82, 3.9, 5.4, 6.4], "RPBE": [0.21, 0.98, 2.2, 4.0, 5.3], "bonds_at_the_saddle": "Ir–N 3.33 Å", "log10_prefactor": 12.6}, {"step": "Me-amd* → CH3CNCH3* + CH3N*", "rev-vdW-DF2": [0.52, 0.92, 3.7, 5.3, 6.4], "r²SCAN+rVV10": [0.46, 0.8, 5.0, 6.4, 7.3], "optB88-vdW": [0.63, 1.08, 2.0, 3.9, 5.2], "RPBE": [0.88, 1.33, -0.7, 1.6, 3.3], "bonds_at_the_saddle": "C–N 2.01 Å", "log10_prefactor": 13.4}, {"step": "CH3N* → CH2N* + H*", "rev-vdW-DF2": [-0.02, 0.45, 9.3, 9.9, 10.3], "r²SCAN+rVV10": [-0.12, 0.34, 10.5, 10.9, 11.1], "optB88-vdW": [-0.07, 0.52, 8.5, 9.2, 9.7], "RPBE": [-0.29, 0.4, 9.8, 10.3, 10.7], "bonds_at_the_saddle": "C–H 1.55 Å", "log10_prefactor": 13.8}, {"step": "CO* → CO(g)", "times": "2", "rev-vdW-DF2": [1.51, 1.51, 0.9, 3.5, 5.4], "r²SCAN+rVV10": [1.62, 1.62, -0.3, 2.5, 4.5], "optB88-vdW": [1.44, 1.44, 1.6, 4.1, 5.9], "RPBE": [1.07, 1.07, 5.5, 7.3, 8.6], "log10_prefactor": 16.8}, {"step": "Ir* → Ir(s)", "reaction_energy_eV": {"rev-vdW-DF2": -1.2, "r²SCAN+rVV10": -1.33, "optB88-vdW": -1.1, "RPBE": -1.08}}, {"step": "CH3CNCH3* + H* → CH3CHNCH3*", "rev-vdW-DF2": [0.36, 0.73, 5.0, 6.3, 7.2], "r²SCAN+rVV10": [0.53, 0.91, 3.1, 4.7, 5.9], "optB88-vdW": [0.25, 0.69, 5.4, 6.6, 7.5], "RPBE": [0.25, 0.78, 4.5, 5.9, 6.8], "bonds_at_the_saddle": "C–H 1.53 Å", "log10_prefactor": 12.7}, {"step": "CH3CHNCH3* → CH3CHNCH3(g)", "rev-vdW-DF2": [1.69, 1.69, 0.1, 3.0, 5.1], "r²SCAN+rVV10": [1.97, 1.97, -2.8, 0.6, 3.0], "optB88-vdW": [1.7, 1.7, 0.1, 3.0, 5.1], "RPBE": [0.72, 0.72, 10.5, 11.6, 12.4], "log10_prefactor": 17.9}, {"step": "CH2N* + H* → CH2NH*", "rev-vdW-DF2": [-0.45, 0.61, 6.1, 7.2, 8.0], "r²SCAN+rVV10": [-0.43, 0.71, 5.1, 6.3, 7.2], "optB88-vdW": [-0.42, 0.66, 5.6, 6.7, 7.6], "RPBE": [-0.27, 0.67, 5.5, 6.7, 7.5], "bonds_at_the_saddle": "N–H 1.39 Å", "log10_prefactor": 12.5}, {"step": "CH2NH* → CHNH* + H*", "rev-vdW-DF2": [-0.22, 0.42, 10.2, 10.7, 11.1], "r²SCAN+rVV10": [-0.35, 0.43, 10.0, 10.6, 11.0], "optB88-vdW": [-0.12, 0.48, 9.5, 10.2, 10.6], "RPBE": [-0.18, 0.46, 9.7, 10.3, 10.8], "bonds_at_the_saddle": "C–H 1.58 Å", "log10_prefactor": 14.4}, {"step": "CHNH* → CNH* + H*", "rev-vdW-DF2": [0.43, 1.17, 2.1, 4.1, 5.5], "r²SCAN+rVV10": [0.46, 1.29, 0.8, 3.0, 4.5], "optB88-vdW": [0.48, 1.21, 1.6, 3.7, 5.1], "RPBE": [0.48, 1.2, 1.8, 3.8, 5.2], "bonds_at_the_saddle": "C–H 1.56 Å", "log10_prefactor": 14.3}, {"step": "CNH* → CN* + H*", "rev-vdW-DF2": [0.36, 1.25, 1.7, 3.7, 5.1], "r²SCAN+rVV10": [0.25, 1.31, 1.1, 3.2, 4.7], "optB88-vdW": [0.34, 1.33, 0.8, 3.0, 4.5], "RPBE": [0.36, 1.33, 0.9, 3.0, 4.6], "bonds_at_the_saddle": "N–H 1.40 Å", "log10_prefactor": 14.7}, {"step": "CN* + H* → HCN*", "rev-vdW-DF2": [-0.09, 0.96, 3.3, 4.9, 6.1], "r²SCAN+rVV10": [-0.12, 1.0, 2.8, 4.6, 5.8], "optB88-vdW": [-0.04, 1.01, 2.7, 4.4, 5.7], "RPBE": [-0.1, 0.97, 3.2, 4.8, 6.0], "bonds_at_the_saddle": "C–H 1.46 Å", "log10_prefactor": 13.3}, {"step": "HCN* → HCN(g)", "rev-vdW-DF2": [1.29, 1.29, 3.8, 6.1, 7.7], "r²SCAN+rVV10": [1.57, 1.57, 0.9, 3.7, 5.6], "optB88-vdW": [1.15, 1.15, 5.3, 7.3, 8.7], "RPBE": [0.68, 0.68, 10.4, 11.5, 12.3], "log10_prefactor": 17.5}, {"step": "2 H* → H2*", "times": "1/2", "rev-vdW-DF2": [0.66, 1.09, 2.3, 4.3, 5.7], "r²SCAN+rVV10": [0.99, 1.39, -0.9, 1.6, 3.5], "optB88-vdW": [0.51, 0.93, 3.9, 5.7, 6.9], "RPBE": [0.48, 1.01, 3.1, 5.0, 6.3], "bonds_at_the_saddle": "H–H 0.79 Å", "log10_prefactor": 13.9}, {"step": "H2* → H2(g)", "times": "1/2", "rev-vdW-DF2": [0.06, 0.06, 11.8, 11.7, 11.6], "r²SCAN+rVV10": [0.07, 0.07, 11.6, 11.6, 11.5], "optB88-vdW": [0.07, 0.07, 11.7, 11.6, 11.6], "RPBE": [-0.02, 0.0, 12.6, 12.4, 12.2], "log10_prefactor": 12.2}]}]}, "competing_reactions": {"fastest_steps_of_each_reactant_and_ligand": {"Ir(Me-amd)(CO)2*": [{"step": "Ir(Me-amd)(CO)2* → Ir(CO)2* + Me-amd*", "values": "as above"}, {"step": "Ir(Me-amd)(CO)2* + H* → Ir(CO)2* + HMe-amd*", "rev-vdW-DF2": [-0.64, 0.48, 8.0, 8.8, 9.4], "r²SCAN+rVV10": [-0.57, 0.54, 7.4, 8.3, 9.0], "optB88-vdW": [-0.73, 0.5, 7.8, 8.6, 9.2], "RPBE": [-1.16, 0.43, 8.6, 9.3, 9.8], "bonds_at_the_saddle": "Ir–N 2.31 Å, N–H 1.43 Å", "log10_prefactor": 13.1}, {"step": "Ir(Me-amd)(CO)2* → Ir(Me-amd)(CO)* + CO*", "rev-vdW-DF2": [-0.31, 0.63, 6.8, 8.0, 8.8], "r²SCAN+rVV10": [-0.26, 0.79, 5.1, 6.6, 7.7], "optB88-vdW": [-0.36, 0.53, 7.9, 8.9, 9.6], "RPBE": [-0.46, 0.47, 8.5, 9.4, 10.1], "bonds_at_the_saddle": "Ir–C 2.49 Å", "log10_prefactor": 13.6}, {"step": "Ir(Me-amd)(CO)2* → Ir(Me-amd)(CO)2(g)", "rev-vdW-DF2": [3.57, 3.57, -16.1, -9.6, -5.1], "r²SCAN+rVV10": [4.15, 4.15, -22.3, -14.7, -9.5], "optB88-vdW": [3.42, 3.42, -14.6, -8.3, -4.0], "RPBE": [1.42, 1.42, 6.7, 9.2, 11.0], "log10_prefactor": 21.7}], "Si2Cl6*": [{"step": "Si2Cl6* → Si2Cl6(g)", "rev-vdW-DF2": [0.56, 0.56, 11.6, 12.4, 13.0], "r²SCAN+rVV10": [0.66, 0.66, 10.5, 11.5, 12.2], "optB88-vdW": [0.72, 0.72, 9.9, 11.0, 11.8], "RPBE": [-0.4, 0.0, 13.0, 13.1, 13.1], "log10_prefactor": 17.3}, {"step": "Si2Cl6* → SiCl2SiCl3* + Cl*", "rev-vdW-DF2": [-1.86, 0.68, 5.2, 6.4, 7.3], "r²SCAN+rVV10": [-2.12, 0.74, 4.5, 5.9, 6.8], "optB88-vdW": [-1.63, 0.72, 4.8, 6.1, 7.0], "RPBE": [-1.2, 1.11, 0.7, 2.7, 4.1], "bonds_at_the_saddle": "Si–Cl 2.25 Å", "log10_prefactor": 12.4}, {"step": "Si2Cl6* → 2 SiCl3*", "note": "Its top isn't a converged saddle, but is held where a learned potential's was.", "rev-vdW-DF2": [-2.55, 4.4, 5.8, 6.8], "r²SCAN+rVV10": [-2.87, 0.82, 3.8, 5.3, 6.4], "optB88-vdW": [-2.31, 0.82, 3.8, 5.3, 6.4], "RPBE": [-1.76, 1.14, 0.4, 2.5, 4.0], "log10_prefactor": 12.6}], "H2*": [{"step": "H2* → H2(g)", "values": "as above"}, {"step": "H2* → 2 H*", "rev-vdW-DF2": [-0.66, 0.42, 6.4, 7.2, 7.7], "r²SCAN+rVV10": [-0.99, 0.4, 6.6, 7.3, 7.8], "optB88-vdW": [-0.51, 0.43, 6.4, 7.1, 7.7], "RPBE": [-0.48, 0.53, 5.3, 6.2, 6.9], "bonds_at_the_saddle": "H–H 0.79 Å", "log10_prefactor": 10.9}], "Me-amd*": [{"step": "Me-amd* → CH3CNCH3* + CH3N*", "values": "as above"}, {"step": "Me-amd* → CH3NC(CH2)NCH3* + H*", "rev-vdW-DF2": [0.65, 1.2, 1.8, 3.7, 5.1], "r²SCAN+rVV10": [0.52, 1.26, 1.2, 3.2, 4.6], "optB88-vdW": [1.25, 1.3, 3.3, 4.7], "RPBE": [1.13, 1.56, -2.0, 0.6, 2.4], "bonds_at_the_saddle": "C–H 1.48 Å", "log10_prefactor": 14.3}], "CO*": [{"step": "CO* → CO(g)", "values": "as above"}, {"step": "CO* → C* + O*", "rev-vdW-DF2": [1.82, 2.46, -13.0, -8.5, -5.4], "r²SCAN+rVV10": [1.65, 2.65, -15.1, -10.2, -6.8], "optB88-vdW": [1.86, 2.35, -11.9, -7.6, -4.6], "RPBE": [1.94, 2.48, -13.2, -8.7, -5.5], "bonds_at_the_saddle": "C–O 2.24 Å", "log10_prefactor": 13.1}]}, "the_precursor_alone": {"about": "One dose and purge of the precursor on the clean face at 400 °C, in rev-vdW-DF2's simulation.", "gases_given_off_less_taken_up_per_nm2": {"CO(g)": 6400, "Ir(Me-amd)(CO)2(g)": -3200, "CH2NH(g)": 2600, "CH3NCCH2(g)": 1800, "CH3CHNCH3(g)": 1100, "H2(g)": 540, "HCN(g)": 320}, "left_on_each_nm2": {}, "one_of_its_routes": "Ir(Me-amd)(CO)2(g) → Ir(s) + 1/2 CH3CHNCH3(g) + 1/2 CH3NCCH2(g) + CH2NH(g) + 2 CO(g)", "steps": [{"step": "Ir(Me-amd)(CO)2(g) → Ir(Me-amd)(CO)2*", "values": "as above"}, {"step": "Ir(Me-amd)(CO)2* → Ir(CO)2* + Me-amd*", "values": "as above"}, {"step": "Ir(CO)2* → Ir(CO)* + CO*", "values": "as above"}, {"step": "Ir(CO)* + Me-amd* → Ir(Me-amd)(CO)*", "values": "as above"}, {"step": "Ir(Me-amd)(CO)* → Ir(Me-amd)* + CO*", "values": "as above"}, {"step": "Ir(Me-amd)* → Ir* + Me-amd*", "values": "as above"}, {"step": "Me-amd* → CH3CNCH3* + CH3N*", "values": "as above"}, {"step": "CH3CNCH3* → CH3NCCH2* + H*", "times": "1/2", "rev-vdW-DF2": [0.34, 1.14, 1.9, 3.7, 5.0], "r²SCAN+rVV10": [0.14, 1.1, 2.3, 4.1, 5.3], "optB88-vdW": [0.49, 1.28, 0.4, 2.5, 4.0], "RPBE": [0.45, 1.34, -0.3, 1.9, 3.5], "bonds_at_the_saddle": "C–H 1.71 Å", "log10_prefactor": 13.7}, {"step": "CH3NCCH2* → CH3NCCH2(g)", "times": "1/2", "rev-vdW-DF2": [2.64, 2.64, -8.2, -3.5, -0.2], "r²SCAN+rVV10": [3.08, 3.08, -12.9, -7.3, -3.5], "optB88-vdW": [2.5, 2.5, -6.6, -2.2, 0.9], "RPBE": [1.62, 1.62, 2.7, 5.5, 7.5], "log10_prefactor": 19.8}, {"step": "CH3N* → CH2N* + H*", "values": "as above"}, {"step": "CH3CNCH3* + H* → CH3CHNCH3*", "times": "1/2", "values": "as above"}, {"step": "CH3CHNCH3* → CH3CHNCH3(g)", "times": "1/2", "values": "as above"}, {"step": "CH2N* + H* → CH2NH*", "values": "as above"}, {"step": "CH2NH* → CH2NH(g)", "rev-vdW-DF2": [1.7, 1.7, 0.9, 3.8, 5.9], "r²SCAN+rVV10": [1.98, 1.98, -2.1, 1.4, 3.8], "optB88-vdW": [1.63, 1.63, 1.6, 4.4, 6.4], "RPBE": [0.96, 0.96, 8.7, 10.3, 11.4], "log10_prefactor": 18.8}, {"step": "CO* → CO(g)", "times": "2", "values": "as above"}, {"step": "Ir* → Ir(s)", "values": "as above"}]}, "by_thermodynamics": {"about": "Each reactant's most favourable overall reaction by itself or with the film, whatever its rate, among the calculated solids and this network's gases, by rev-vdW-DF2's free energy at 300 °C.", "Ir(Me-amd)(CO)2": {"reaction": "17/4 IrSi(s) + Ir(Me-amd)(CO)2(g) → 7/4 Ir3Si(s) + 1/2 Si3N4(s) + SiO2(s) + 15/4 C(s) + 9/4 CH4(g)", "electronic energy, and free energy at 200, 300 and 400 °C with each gas at 1 bar, in eV": {"rev-vdW-DF2": [-8.65, -8.55, -8.51, -8.45], "r²SCAN+rVV10": [-9.5, -9.4, -9.36, -9.3], "optB88-vdW": [-9.03, -8.93, -8.88, -8.83], "RPBE": [-6.35, -6.26, -6.21, -6.15]}, "agreement": "The functionals agree on the sign at 300 °C, where they differ by up to 3.15 eV, or 38% of its mean size."}, "Si2Cl6": {"reaction": "2 IrSi(s) + Si2Cl6(g) → 1/2 Ir4Si5(s) + 3/2 SiCl4(g)", "electronic energy, and free energy at 200, 300 and 400 °C with each gas at 1 bar, in eV": {"rev-vdW-DF2": [-0.34, -0.56, -0.59, -0.63], "r²SCAN+rVV10": [-0.44, -0.66, -0.7, -0.73], "optB88-vdW": [-0.28, -0.49, -0.53, -0.57], "RPBE": [-0.38, -0.59, -0.63, -0.67]}, "agreement": "The functionals agree on the sign at 300 °C, where they differ by up to 0.17 eV, or 28% of its mean size."}, "H2": "none"}, "decomposition_in_the_gas": {"method": "Single points in Gaussian bases in our DFT code, on PBE0-D3(BJ) structures, for the single steps that a search with the learned potential OrbMol-v2 found likeliest. Saddles have transition-state theory's rates, and bonds that break without one a ceiling, from rejoining at every collision. The rates are for 10 Pa of the vapour in 100 Pa of N2, and are forward ones alone, so less is lost where the products rejoin. Surfaces, chains and routes of several steps aren't counted, and can be far faster. Against 5 measured rates of silanes' and aluminium alkyls' eliminations at high pressure, the rates were off by a mean factor of 18.1 in ωB97M-V, 19.8 in PBE0-D3(BJ) and 86.0 in r²SCAN-D4. As free-energy barriers, in ωB97M-V, 8 differences between them of over 0.2 eV (0.68 on average) were 29% off, and 100% had the right sign. So ωB97M-V missed our pass mark (tenfold, with differences under 50% off and 85% right in sign). No transition metal's rate was checked, nor the slowing at low pressure. These rates aren't in the simulation.", "Ir(Me-amd)(CO)2": {"fastest_at_400_°C": "Ir(Me-amd)(CO)2 → Ir(Me-amd)(CO) + CO", "log10 of a ceiling on the calculated channels' forward rate per second at 200, 300 and 400 °C": {"ωB97M-V": [-10.6, -5.5, -1.9], "PBE0-D3(BJ)": [-13.8, -8.2, -4.2], "r²SCAN-D4": [-14.9, -9.1, -5.0], "ωB97M(2)": [-12.5, -7.1, -3.3], "CCSD(T)": [-11.4, -6.2, -2.5]}}, "Si2Cl6": {"fastest_at_400_°C": "Si2Cl6 → SiCl4 + SiCl2", "log10 of the calculated channels' forward rate per second at 200, 300 and 400 °C": {"ωB97M-V": [-7.2, -3.5, -1.0], "PBE0-D3(BJ)": [-7.7, -3.9, -1.3], "r²SCAN-D4": [-7.7, -4.0, -1.3], "ωB97M(2)": [-8.3, -4.4, -1.7], "CCSD(T)": [-8.8, -4.8, -2.1]}}, "H2": {"fastest_at_400_°C": "H2 → 2 H", "log10 of a ceiling on the calculated channels' forward rate per second at 200, 300 and 400 °C": {"ωB97M-V": [-39.8, -31.6, -25.8], "PBE0-D3(BJ)": [-38.0, -30.1, -24.5], "r²SCAN-D4": [-39.4, -31.3, -25.6], "ωB97M(2)": [-39.8, -31.6, -25.8], "CCSD(T)": [-40.2, -31.9, -26.1]}}}}, "simulated_growth": {"about": "Simulated every 25 °C. Growth is the metal's atoms a nm² in the last cycle, and counts from 0.15. It's unlimited, as in chemical vapour deposition, if it's over 30 or if a dose of the precursor by itself still deposits over a quarter as much after 200 to 1,900 s of it, on the shared steps, which lack any traps or routes that this cycle's add. That deposit may then still be changing, by tenfold or more. What one reactant deposits otherwise is named at about that share, and etching is a net loss of the metal. Such rates assume an endless supply of gas. Self-limited growth needn't be saturated, since the cycle may clear the residues that stop a reactant by itself. A window is where growth is self-limited, the metal's share of the deposit is within 9 at.% of the film's, the precursor doesn't go on depositing with its residues, and no foreign solid is named. One is named only if it's favoured at the end of every dose (in unlimited growth, of the precursor's), among the elements and the incomplete set of compounds, nearly all binary, that were calculated. The face also has to hold over one atom a nm² of each of its foreign elements, even if only in whole ligands, so a solid may be favoured within a window too. Of several, the one that gains most for each of its atoms is named, though another may be more stable. Wherever growth passed those tests as self-limited, up to five cycles were also run with the precursor's dose 100 times as long, and likewise with that of any co-reactant with Al or Zn. The precursor's part of a deposit is its metal, and that co-reactant's is all the rest. Unless that part was then under 4.5 atoms a nm², or under 7.5 times the usual growth, whole runs followed with the dose 10 and 100 times as long, and one that swings gives its mean. A rise from one length to the next is steep if each usual dose's length adds over 0.15 atoms a nm², and over a quarter of the usual growth. Growth doesn't count as self-limited where that part passes 45 atoms a nm² (80 for the precursor on a metal, with a co-reactant of Si or B, or with one of Al or Zn where the precursor alone deposits under 0.15) with or after a steep rise, even if it then levels off. Where the hundredfold dose gave under 45, but over 13.5 and over 22.5 times the usual growth, a dose 1,000 times as long was run too, which counts only if its own rise is steep. All those runs start from the clean face, which a longer dose can poison sooner, so a rise can be missed. The amounts are given up to 400 °C, and not for the further runs. All four functionals put every checked deposition from a halide, a carbonyl or RuO4 too far uphill, by about half of its enthalpy's mean size, so a lack of growth, or etching, may be false even where they agree.", "doubt": "Any metal from the precursor by itself grows at this compound face's rates, though it would soon cover the face, so such growth may be false. As the precursor lands, a ligand already lets go of much of its hold on the metal, so its binding includes that, and its first barriers aren't those of the whole molecule. Whether a search finds such a form is partly chance, and can make similar precursors' binding differ by over 2 eV. The precursor's carbon has no sink in the model's main runs, so any that stays shuts the face, and limits the growth by assumption. A lack of deposition by the precursor alone, or a window's upper end, is therefore no sign that it's stable. In the other limit, if its carbon can also become graphite with no barrier, which may be too easy, the precursor alone first goes on depositing at 225 °C in rev-vdW-DF2. Only bare C atoms and chains become graphite, so any other fragments can jam the face, and delay that by over 100 K.", "rev-vdW-DF2": {"outcomes": {"50 to 150 °C": "no growth of IrSi", "175 °C": "no growth of IrSi, with solid C favoured", "200 to 650 °C": "unlimited growth, off the film's composition, with solid C favoured"}, "°C": [100, 150, 200, 250, 300, 350, 400], "Ir in a cycle": [0, 0, 0.17, 13, 120, 730, 3200], "Si in a cycle": [0, 0, 0.011, 0.089, 0.46, 1.0, 1.1], "Ir from the precursor alone, with no sink for its carbon": [0, 0.0086, 0.081, 12, 120, 730, 3200], "Ir from the precursor alone, if its residues can form solids, and its carbon graphite, with no barrier": [0, 0.0086, 0.081, 12, 120, 730, 3200], "C left in broken ligands by its first dose": [10, 12, 12, 4.5, 0.33, 0.098, 0.043], "at_175_°C_where_the_cycles_give_no_growth": {"left_on_each_nm2": {"H*": 7.3, "Ir(CO)*": 3.5, "Cl*": 3.1, "Ir(CO)2*": 1.1}}}, "r²SCAN+rVV10": {"outcomes": {"50 to 250 °C": "no growth of IrSi", "275 to 650 °C": "unlimited growth, off the film's composition, with solid C favoured"}, "°C": [100, 150, 200, 250, 300, 350, 400], "Ir in a cycle": [0, 0, 0, 0.079, 1.4, 7.2, 29], "Si in a cycle": [0, 0, 0, 0.011, 0.09, 0.42, 0.91], "Ir from the precursor alone, with no sink for its carbon": [0, 0, 0, 0.027, 0.55, 5.1, 29], "Ir from the precursor alone, if its residues can form solids, and its carbon graphite, with no barrier": [0, 0, 0, 0.027, 0.55, 5.1, 29], "C left in broken ligands by its first dose": [5.4, 2.5, 0.71, 0.87, 1.1, 0.28, 0.25], "at_250_°C_where_the_cycles_give_no_growth": {"left_on_each_nm2": {"H*": 8.5, "Cl*": 3.3, "Ir(CO)2*": 2.1, "Ir(CO)*": 2.1}, "most_limiting_step": "Ir(CO)* → Ir* + CO*, in the dose and purge of Si2Cl6. Its barrier on the bare face is 1.62 eV. Made ten times faster both ways, it raises the growth a few cycles later from 0.079 to 0.18, the most of 22 tried that pile up no residue. Over the last 20 of 200 more cycles the mean growth is 0.17 with that haste, and 0.079 without. It makes a bare adatom, which real growth may not need."}}, "optB88-vdW": {"outcomes": {"50 to 100 °C": "no growth of IrSi", "125 to 150 °C": "no growth of IrSi, with solid C favoured", "175 °C": "unlimited growth, off the film's composition, with solid C favoured", "200 to 225 °C": "growth, off the film's composition, with solid C favoured; the deposit rises steeply with a longer dose of Ir(Me-amd)(CO)2, to several layers", "250 to 525 °C": "unlimited growth, off the film's composition, with solid C favoured", "550 to 575 °C": "the equations couldn't be integrated", "600 to 650 °C": "unlimited growth, off the film's composition, with solid C favoured"}, "°C": [100, 150, 200, 250, 300, 350, 400], "Ir in a cycle": [0.0056, 0.025, 3.6, 54, 430, 2700, 13000], "Si in a cycle": [0, 0, 0.012, 0.13, 0.66, 1.5, 1.7], "Ir from the precursor alone, with no sink for its carbon": [0, 0.1, 0.078, 1.2, 290, 2700, 13000], "Ir from the precursor alone, if its residues can form solids, and its carbon graphite, with no barrier": [0, 0.1, 0.078, 1.2, 290, 2700, 13000], "atoms a nm² in a cycle with longer doses of Ir(Me-amd)(CO)2": {"200 °C": {"times as long": [1, 10, 100], "Ir": [3.6, 31, 150], "Si": [0.012, 0.011, 0.011]}, "225 °C": {"times as long": [1, 10, 100], "Ir": [17, 84, 670], "Si": [0.044, 0.043, 0.045]}}, "C left in broken ligands by its first dose": [9.2, 13, 16, 7.0, 3.9, 0.28, 0.23], "at_150_°C_where_the_cycles_give_no_growth": {"left_on_each_nm2": {"H*": 7.3, "Cl*": 5.1, "Ir(CO)*": 2.4, "Ir(CO)2*": 1.9}}}, "RPBE": {"outcomes": {"50 to 225 °C": "no growth of IrSi", "250 to 525 °C": "unlimited growth, off the film's composition, with solid C favoured", "550 to 650 °C": "unlimited growth, off the film's composition"}, "°C": [100, 150, 200, 250, 300, 350, 400], "Ir in a cycle": [0, 0, 0, 4.5, 6.6, 9.8, 27], "Si in a cycle": [0, 0, 0, 0, 0, 0, 0], "Ir from the precursor alone, with no sink for its carbon": [0, 0.075, 0.31, 4.4, 4.4, 8.2, 27], "Ir from the precursor alone, if its residues can form solids, and its carbon graphite, with no barrier": [0, 0.075, 0.31, 4.4, 4.4, 8.2, 27], "C left in broken ligands by its first dose": [1.3, 5.8, 4.9, 0.054, 0, 0, 0], "at_225_°C_where_the_cycles_give_no_growth": {"left_on_each_nm2": {"Ir(CO)*": 4.8, "H*": 0.42}, "most_limiting_step": "Ir(Me-amd)(CO)* → Ir(Me-amd)* + CO*, in the dose and purge of Ir(Me-amd)(CO)2. Its barrier on the bare face is 1.25 eV. Made ten times faster both ways, it raises the growth a few cycles later from 0.026 to 7.4, the most of 16 tried that pile up no residue. Over the last 20 of 200 more cycles the mean growth is 7.3 with that haste, and 0.028 without."}}, "rev-vdW-DF2, if every adsorbate crowds every other": {"50 °C": "no growth of IrSi", "75 to 100 °C": "no growth of IrSi, with solid C favoured", "125 to 175 °C": "no growth of IrSi", "200 to 650 °C": "unlimited growth, off the film's composition, with solid C favoured"}, "rev-vdW-DF2, if a metal atom can join or leave the film with one halogen, as at a kink": {"50 to 150 °C": "no growth of IrSi", "175 °C": "no growth of IrSi, with solid C favoured", "200 to 650 °C": "unlimited growth, off the film's composition, with solid C favoured"}}, "one_simulated_cycle": {"about": "Cycle 100 of rev-vdW-DF2's simulation at 200 °C, on each nm². Only the largest amounts are given.", "doses": [{"dose": "Ir(Me-amd)(CO)2", "gases_given_off_less_taken_up": {"CO(g)": 0.33, "Ir(Me-amd)(CO)2(g)": -0.17, "HCN(g)": 0.13, "CH3CHNCH3(g)": 0.095, "CH2CNH(g)": 0.05, "CH3(g)": 0.022}, "left_after_its_purge": {"Cl*": 3.1, "Ir(CO)*": 2.5, "Ir(CO)2*": 1.7, "H*": 1.7, "CH3CNCH3*": 0.1}, "change_in_solids": {"Ir(s)": 0.13}}, {"dose": "Si2Cl6", "gases_given_off_less_taken_up": {"H2(g)": 0.44, "Si2Cl6(g)": -0.0053}, "left_after_its_purge": {"Cl*": 3.2, "Ir(CO)*": 2.4, "Ir(CO)2*": 1.7, "H*": 0.83, "CH3*": 0.08, "CH3CNCH3*": 0.054}, "change_in_solids": {}}, {"dose": "H2", "gases_given_off_less_taken_up": {"H2(g)": -1.2, "HCl(g)": 0.029, "CO(g)": 0.0051}, "left_after_its_purge": {"Cl*": 3.1, "H*": 3.1, "Ir(CO)*": 2.4, "Ir(CO)2*": 1.7, "CH3*": 0.082, "CH3CNCH3*": 0.067}, "change_in_solids": {}}]}, "simulated_window_up_to_400_°C": {"rev-vdW-DF2": "none", "r²SCAN+rVV10": "none", "optB88-vdW": "none", "RPBE": "none", "agreement": "No functional has one.", "rev-vdW-DF2, if every adsorbate crowds every other": "none", "rev-vdW-DF2, if a metal atom can join or leave the film with one halogen, as at a kink": "none"}}